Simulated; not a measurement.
{"series": "The residual resistivity of Mo3Si (A15) with defects, about 12 for each 100 of all the crystal's sites", "what_changes": "the defect", "about": "These values are gathered from the members' own records, and the series may have further members that aren't given here. A pair of members is compared in the methods that have both. The methods disagree on it if two put it in opposite orders, each by more than any stated margin, and it's otherwise too close to tell if one is within that margin. Signs are counted likewise. A percentage is null where the mean size is within the margin. Agreement between methods doesn't show that they're right.", "quantities": [{"quantity": "the residual resistivity, in µΩ·cm", "methods_and_checks": [{"for": ["Mo on sites of Si", "Si on sites of Mo", "vacancies on sites of Mo", "vacancies on sites of Si"], "about": "The Kubo–Greenwood formula on plane-wave DFT in VASP, with our own extrapolation from an added scattering rate η to none, in three random supercells of about 200 sites, with their atoms at rest after relaxations by a learned potential and then PBEsol. The cells' scatter leaves a value unsure by several per cent or more, in all the methods alike, so close members' order is unsure. We didn't calculate whether a crystal would hold so much disorder. We compared about 680 of our results with about 3 defects for each 100 sites, in PBEsol, with the dilute limit by another method and program, which they needn't match exactly. In hosts with ample carriers, about 530 defects with no spin gave a median of 0.99 times that limit, with four fifths between 0.78 and 1.22 times, and all between 0.3 and 2.5. Another 70 weak scatterers, whose limit is under 5 µΩ·cm, gave 0.8 to 2.3 times, and 34 that were run with spin 0.2 to 1.9. In semimetals and other hosts with few carriers, 46 gave 0.1 to 3.3 times. That leaves out the cases that we call unresolved and ten whose guests lay in another place, and no larger amount was compared. The functionals share these errors, so their spread is no bound on them. This method narrowly passed its lab check on crystals. r²SCAN (or PBEsol, for three with moments) was off by a factor of 1.32 on average, where our limit for passing is 1.35, against the measured residual resistivities of 21 crystals with 2 to 26% of vacancies or solutes. It gave 0.6 to 1.3 times the measured value, but 3.5 times for one nitride whose perfect crystal is unstable. It put in the right order all ten pairs that differ only in amount, and whose measured values differ by over 20%. None had interstitials or exchanged atoms, and none was of NiAl, TiN, Ru, Mo, Rh or Ir."}, {"for": ["O between the sites"], "about": "The Kubo–Greenwood formula on plane-wave DFT in VASP, with our own extrapolation from an added scattering rate η to none, in three random supercells of about 200 sites, with their atoms at rest after relaxations by a learned potential and then PBEsol. That potential alone chose the place between the sites. The cells' scatter leaves a value unsure by several per cent or more, in all the methods alike, so close members' order is unsure. We didn't calculate whether a crystal would hold so much disorder. We compared about 680 of our results with about 3 defects for each 100 sites, in PBEsol, with the dilute limit by another method and program, which they needn't match exactly. In hosts with ample carriers, about 530 defects with no spin gave a median of 0.99 times that limit, with four fifths between 0.78 and 1.22 times, and all between 0.3 and 2.5. Another 70 weak scatterers, whose limit is under 5 µΩ·cm, gave 0.8 to 2.3 times, and 34 that were run with spin 0.2 to 1.9. In semimetals and other hosts with few carriers, 46 gave 0.1 to 3.3 times. That leaves out the cases that we call unresolved and ten whose guests lay in another place, and no larger amount was compared. The functionals share these errors, so their spread is no bound on them. This method narrowly passed its lab check on crystals. r²SCAN (or PBEsol, for three with moments) was off by a factor of 1.32 on average, where our limit for passing is 1.35, against the measured residual resistivities of 21 crystals with 2 to 26% of vacancies or solutes. It gave 0.6 to 1.3 times the measured value, but 3.5 times for one nitride whose perfect crystal is unstable. It put in the right order all ten pairs that differ only in amount, and whose measured values differ by over 20%. None had interstitials or exchanged atoms, and none was of NiAl, TiN, Ru, Mo, Rh or Ir."}], "members": [{"member": "Mo on sites of Si", "r²SCAN": 71.2, "PBEsol": 71.3, "LDA": 70.9}, {"member": "O between the sites"}, {"member": "Si on sites of Mo", "r²SCAN": 120.0, "PBEsol": 118.0, "LDA": 117.0}, {"member": "vacancies on sites of Mo", "r²SCAN": 135.0, "PBEsol": 132.0, "LDA": 131.0}, {"member": "vacancies on sites of Si", "r²SCAN": 88.8, "PBEsol": 87.0, "LDA": 85.9}]}]}